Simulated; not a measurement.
{"formula": "Y2MgAu3Zn4", "space_group": "P-4m2", "property": "plasma frequency and Fermi velocity", "method": {"name": "r²SCAN", "program": "The DFT code and BoltzTraP2 26.3.1", "known_error": "In our tests on 28 metals, its plasma frequencies missed the measured ones by 13% in the median and were mostly too high, most of all in the magnets Fe and FeSn, at 1.7 and 2.6 times the measured."}, "notes": ["BoltzTraP2 interpolated the bands from 270 irreducible k-points. The sums over the Fermi surface are at 300 K, without spin–orbit coupling. The plasma frequency is Drude's, unscreened. All electrons are taken to have one mean free path λ, which isn't calculated. Correlations that make electrons heavier are left out."], "structure": {"cell": {"a": 3.998, "c": 12.059}, "sites": [["Y", "2g", 0, 0.5, 0.2549], ["Mg", "1a", 0, 0, 0], ["Au", "1b", 0.5, 0.5, 0], ["Au", "2g", 0, 0.5, 0.6436], ["Zn", "1c", 0.5, 0.5, 0.5], ["Zn", "1d", 0, 0, 0.5], ["Zn", "2g", 0, 0.5, 0.8539]], "relaxed_in": "r²SCAN", "starting_structure": "a calculated one from the Alexandria database"}, "values": {"plasma_frequency_eV": 5.81, "rms_fermi_velocity_1e5_m_per_s": 7.47, "resistivity_times_mean_free_path_1e-16_ohm_m2": 11.3, "lowest_plasma_frequency_eV": 4.86, "highest_plasma_frequency_eV": 6.23, "resistivity_times_mean_free_path_along_best_axis_1e-16_ohm_m2": 9.77, "resistivity_times_mean_free_path_along_worst_axis_1e-16_ohm_m2": 16.3}, "ground_state": {"method": "r²SCAN", "program": "dft", "energy_above_hull_meV_per_atom": 58, "magnetic_order": "none"}, "notes_on_the_results": {"notes": ["The plasma frequency is 6.23 eV in the ab plane and 4.86 along c, with a root mean square of 5.81. On their own k-mesh, these sums have 0.45 states per eV and atom at the Fermi level.", "The resistivity times λ is 9.77 × 10⁻¹⁶ Ω m² in the ab plane and 16.3 along c, with a harmonic mean of 11.3."]}, "run_times": {"this_property": ["r²SCAN single point with band energies (10 atoms, 256 k-points, bands at 50 k-points): 35 s on 4 vCPUs (AMD EPYC).", "r²SCAN single point with band energies, 4 runs (10 atoms, 256 k-points): from 15 s (bands at 126 k-points) to 33 s (bands at 320 k-points) on 16 vCPUs (AMD EPYC), summing to 99 s.", "BoltzTraP2, band interpolation and Boltzmann transport, 3 runs (10 atoms, 9 bands): from 7 s (270 irreducible k-points) to 11 s (126 irreducible k-points) on 4 vCPUs (AMD EPYC), summing to 27 s.", "Together these used 31 vCPU-minutes."]}}